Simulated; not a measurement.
{"material": "α-In₂Se₃-type In₂S₃ (fourfold side up) on α-In₂Se₃-type In₂S₃ (fourfold side down), antiparallel, at −2% biaxial strain", "series": ["α-In₂Se₃-type In₂S₃ (fourfold side up) on α-In₂Se₃-type In₂S₃ (fourfold side down), antiparallel: the biaxial strain changes"], "method": "Plane-wave PAW DFT in VASP, with static nuclei and a dipole correction, for a free-standing stack. It's relaxed in r²SCAN+rVV10 at 380 eV and 12×12 k-points, and again in each of rev-vdW-DF2, optB86b-vdW and LDA, on that method's own lattice. The lattice is the lone layer's, with the stated strain (positive is tensile). HSE06-D3(BJ) gives single points on the r²SCAN+rVV10 structures, at 350 eV and 6×6 k-points. Levels are generalised Kohn–Sham ones, on the mesh and the lines of symmetry, or for HSE06 on its mesh and at the main method's edges and valleys. Spin–orbit coupling is left out unless it's named, and starts with spin were tried in r²SCAN+rVV10. Each layer's type of structure is assumed, and it may never have been made in that form. The whole upper layer is shifted along the cell's long diagonal, and at each shift only its mean place in the plane is held. Each stacking keeps its symmetry, which in the hollows is threefold. Barriers and stresses are read from a Fourier series through those energies and slopes. Real bilayers switch by moving their walls, so the barrier gives no coercive field. The FFT grids are set by hand, so that compared runs share them, and VASP warns wherever one is under its accurate size.", "definitions": "In the eclipsed stacking the facing anions lie over each other, and the hollow ones are a third and two thirds of the cell's long diagonal from it. A stacking's letters are its planes' sites from the bottom, with capitals for the anions and a space between layers. Two layers are parallel if the sites run the same way from the first plane of each to its second. The binding energy is against the layers alone on the same lattice, per area of one interface, and a spacing is between the facing planes of atoms. The potential's step is the electrostatic potential in the vacuum above less that below, and so is positive where the dipole points up. An electron's vacuum level is that much higher below than above. The polarisation is the dipole per area, which is ε₀ times the step. The moved electrons are those that cross the middle of a gap as the layers are put together.", "known_errors": ["Against measurements, r²SCAN+rVV10's mean absolute error, as a share of their mean, is 16% for the steps of BN's and four dichalcogenides' parallel stacks of 2 to 6 layers (chiefly Wang et al., arXiv:2108.07659, and Cao et al., arXiv:2407.20303; 14 values, mostly too low; 18% in changes between like cases, with 13 of 16 the right way; mark met); 2.8% for a BN bilayer's steps up to 1.7 GPa (arXiv:2609.30491; 5 values, mostly too high; 13% in changes between like cases, with 10 of 10 the right way; mark met); 6% for the splittings at K between the layers of WSe₂ (2 values; 36% in changes between like cases, with 1 of 1 the right way; mark met); 7% for bilayers' shear modes (10 values, mostly too low; 29% in changes between like cases, with 4 of 4 the right way; mark met); 6% for their breathing modes (7 values, mostly too low; 48% in changes between like cases, with 5 of 5 the right way; mark met); 51% for a shear wall's width in WS₂ (Weston et al., arXiv:1911.12664, who don't define it; 1 value, too high; mark missed); 0.3% for hexagonal layers' lattice constants, against their bulk crystals' (11 values, mostly too high; 2.2% in changes between like cases, with 53 of 53 the right way; mark met); 1.6% for the distances between layers' middles, against their bulk crystals' (13 values, mostly too high; 3.4% in changes between like cases, with 67 of 67 the right way; mark met). The marks are our own, and were set beforehand.", "Barriers and binding energies weren't checked against measurements. In an early sample of these bilayers, the bridge's energy differs from the RPA's by 6% (40 cases, and 30% at worst) in r²SCAN+rVV10, and by 77% (40 cases, mostly above, and 124% at worst) in HSE06-D3(BJ). Neither the RPA nor HSE06-D3(BJ) has its own spacings, on which that energy depends steeply.", "The LDA has no long-range dispersion. Its binding energies in an early sample of bilayers differ from r²SCAN+rVV10's by 34% (144 cases, mostly below, and 50% at worst).", "In an early sample, Quantum ESPRESSO differs from VASP by 7% (47 cases, mostly below, and at worst −9.9 against +1.9 mV) in the step, and 11% (56 cases, mostly below, and 18% at worst) in the bridge's energy. Each such percentage is the sum of the differences' sizes over the sum of the values'. A later case can differ by more than the sample's worst.", "A Janus layer's own step differs between the codes through Quantum ESPRESSO's potentials, which were made for PBE. In one MoSSe layer its step is 11% under VASP's with PseudoDojo's and 5% over with SG15's, while harder potentials move VASP's by under 2%.", "Band edges and gaps weren't checked against measurements. These methods' gaps, HSE06's included, are usually under a free layer's quasiparticle gap.", "Sliding needn't be the easiest way out of a hollow, since a layer of this type can also change into its β form. "], "doubts": ["Some of these results are doubtful; see the notes after them."], "layers_from_the_bottom": [{"layer": "α-In₂Se₃-type In₂S₃ (fourfold side down)", "structure": "of α-In₂Se₃'s type", "r²SCAN+rVV10": {"own_lattice_constant_A": 3.868, "strain_percent": -2.0, "size_of_its_own_step_V": 1.672}}, {"layer": "α-In₂Se₃-type In₂S₃ (fourfold side up)", "structure": "of α-In₂Se₃'s type", "r²SCAN+rVV10": {"own_lattice_constant_A": 3.868, "strain_percent": -2.0, "size_of_its_own_step_V": 1.672}}], "symmetry": "The two hollow stackings are each other's mirror images, with the same energy and opposite dipoles. So only the first is listed, and the bridge and the eclipsed stacking have no vertical dipole.", "lattice_constant_A": {"r²SCAN+rVV10": 3.79, "rev-vdW-DF2": 3.813, "optB86b-vdW": 3.805, "LDA": 3.748}, "binding_energy_in_the_lower_hollow_meV_per_A2": {"r²SCAN+rVV10": 16.24, "LDA": 9.71}, "stackings": {"first hollow": {"sites": "AbBcA BaCcB", "spacing_A": {"r²SCAN+rVV10": 3.029, "rev-vdW-DF2": 2.937, "optB86b-vdW": 2.942, "LDA": 2.813}, "potential's_step_mV": {"r²SCAN+rVV10": 0.8, "rev-vdW-DF2": 13.2, "optB86b-vdW": 11.6, "LDA": 19.0, "HSE06-D3(BJ)": -3.4}, "upward_force_left_on_the_upper_layer_eV_per_A_per_cell": {"HSE06-D3(BJ)": -0.085}, "electrons_moved_up_1e12_per_cm2": {"r²SCAN+rVV10": [-0.27]}, "rise_of_the_mean_potential_at_the_atoms_between_the_layers_mV": {"r²SCAN+rVV10": 0.6, "rev-vdW-DF2": 12.8, "rev-vdW-DF2 with spin–orbit coupling": 12.9, "optB86b-vdW": 11.2, "LDA": 18.8, "HSE06": -3.9}, "shear_mode_of_rigid_layers_per_cm": {"r²SCAN+rVV10": 14.2, "rev-vdW-DF2": 14.5, "optB86b-vdW": 14.5, "LDA": 15.2}, "breathing_mode_of_rigid_layers_per_cm": {"r²SCAN+rVV10": 25.3, "rev-vdW-DF2": 25.4, "optB86b-vdW": 25.5, "LDA": 26.0}, "gap_eV": {"r²SCAN+rVV10": 1.537, "rev-vdW-DF2": 1.001, "rev-vdW-DF2 with spin–orbit coupling": 0.989, "optB86b-vdW": 1.036, "LDA": 0.998, "HSE06": 1.998}, "valence_and_conduction_edges_against_the_vacuum_above_eV": {"r²SCAN+rVV10": [-5.592, -4.056], "rev-vdW-DF2": [-5.58, -4.579], "rev-vdW-DF2 with spin–orbit coupling": [-5.567, -4.577], "optB86b-vdW": [-5.532, -4.496], "LDA": [-5.429, -4.431], "HSE06": [-5.869, -3.871]}, "their_places": {"r²SCAN+rVV10": ["0.17 of the way from Γ to M, with 50% and 50% on the layers from the bottom", "Γ, with 51% and 49% on the layers from the bottom"], "rev-vdW-DF2 with spin–orbit coupling": ["Γ, with 54% and 46% on the layers from the bottom", "Γ, with 49% and 51% on the layers from the bottom"], "HSE06": ["0.17 of the way from Γ to M, with 48% and 52% on the layers from the bottom", "Γ, with 52% and 48% on the layers from the bottom"]}}, "bridge": {"sites": "midway between the hollows", "energy_over_the_first_hollow_meV_per_cell": {"r²SCAN+rVV10": 18.19, "LDA": 19.1, "HSE06-D3(BJ)": 26.22}, "spacing_A": {"r²SCAN+rVV10": 3.152, "LDA": 2.956}, "upward_force_left_on_the_upper_layer_eV_per_A_per_cell": {"HSE06-D3(BJ)": -0.079}}, "eclipsed": {"sites": "AbBcA AcBbA", "energy_over_the_first_hollow_meV_per_cell": {"r²SCAN+rVV10": 84.27, "optB86b-vdW": 89.82, "LDA": 74.83, "HSE06-D3(BJ)": 127.27}, "spacing_A": {"r²SCAN+rVV10": 3.756, "rev-vdW-DF2": 3.653, "optB86b-vdW": 3.647, "LDA": 3.623}, "upward_force_left_on_the_upper_layer_eV_per_A_per_cell": {"HSE06-D3(BJ)": -0.073}}}, "sliding_between_the_hollows": {"change_in_the_step_from_the_first_to_the_second_mV": {"r²SCAN+rVV10": -1.6, "rev-vdW-DF2": -26.4, "optB86b-vdW": -23.3, "LDA": -38.0, "HSE06-D3(BJ)": 6.7}, "half_the_change_in_polarisation_pC_per_m": {"r²SCAN+rVV10": 0.007, "rev-vdW-DF2": 0.117, "optB86b-vdW": 0.103, "LDA": 0.168, "HSE06-D3(BJ)": 0.03}, "methods_agree_on_that_change's_sign": "no", "barrier_from_the_lower_hollow_meV_per_cell": {"r²SCAN+rVV10": 18.19, "LDA": 19.1}, "barrier_from_the_lower_hollow_meV_per_A2": {"r²SCAN+rVV10": 1.462, "LDA": 1.57}, "largest_shear_stress_out_of_the_lower_hollow_MPa": {"r²SCAN+rVV10": 336.0, "optB86b-vdW": 371.0, "LDA": 366.0}}, "lone_wall_between_opposite_domains": {"model": "These are worked out from each method's sliding curve and the layer's stiffness, by the continuum Frenkel–Kontorova model of two flat sheets that share the strain, and not from a cell with a wall in it. A shear wall runs along the slip, and a tensile one across it. The width is the slip over its steepest gradient.", "layer's_C11_and_C12_N_per_m": {"r²SCAN+rVV10": [96.1, 42.0], "rev-vdW-DF2": [85.8, 36.1], "optB86b-vdW": [86.3, 37.5], "LDA": [92.4, 40.2]}, "shear_wall's_energy_eV_per_nm": {"r²SCAN+rVV10": 0.69, "rev-vdW-DF2": 0.674, "optB86b-vdW": 0.662, "LDA": 0.71}, "shear_wall's_width_nm": {"r²SCAN+rVV10": 3.72, "rev-vdW-DF2": 3.5, "optB86b-vdW": 3.46, "LDA": 3.49}, "tensile_wall's_energy_eV_per_nm": {"r²SCAN+rVV10": 1.3, "rev-vdW-DF2": 1.253, "optB86b-vdW": 1.245, "LDA": 1.336}, "tensile_wall's_width_nm": {"r²SCAN+rVV10": 7.01, "rev-vdW-DF2": 6.49, "optB86b-vdW": 6.5, "LDA": 6.56}}, "r²SCAN+rVV10_along_the_long_diagonal": {"shift_from_the_eclipsed_stacking_A": [0.0, 2.188, 2.735, 3.282], "energy_meV_per_cell": [84.27, 0.0, 8.99, 18.19], "spacing_A": [3.756, 3.029, 3.081, 3.152], "potential's_step_mV": [0.0, 0.8, 4.7, 0.0]}, "r²SCAN+rVV10_structure_in_the_first_hollow": {"cell_A": [[3.2825, -1.8951, 0.0], [3.2825, 1.8951, 0.0], [0.0, 0.0, 31.0]], "fractional_positions": {"S": "0.0000 0.0000 0.2426; 0.3333 0.3333 0.3579; 0.0000 0.0000 0.4511; 0.3333 0.3333 0.5489; 0.6667 0.6667 0.6421; 0.3333 0.3333 0.7574", "In": "0.3333 0.3333 0.2811; 0.6667 0.6667 0.4112; 0.0000 0.0000 0.5888; 0.6667 0.6667 0.7189"}}, "notes_on_the_results": {"doubts": ["A layer's own planes slip into another stacking at these shifts from the eclipsed one, with these energies a cell over the first hollow: in r²SCAN+rVV10 at 1.1 Å (−84 meV); in rev-vdW-DF2 at 1.1 Å (−84 meV); in optB86b-vdW at 1.1 Å (−100 meV). Holding its mean place shears it, which can set that off. Those points are left out below, and where one lies between the hollows no barrier, stress or wall is given. In the hollows the layers may keep their form only by symmetry."]}, "run_times": ["r²SCAN+rVV10 relaxation in VASP, 4 runs (5 atoms): 184 to 318 s each on 8 vCPUs (AMD EPYC, Intel Xeon).", "r²SCAN+rVV10 relaxation in VASP, 12 runs (5 to 10 atoms): 410 to 2,112 s each on 16 vCPUs (AMD EPYC, Intel Xeon).", "r²SCAN+rVV10 single point and bands in VASP (10 atoms): 289 s on 16 vCPUs (AMD EPYC).", "r²SCAN+rVV10 single points in VASP (10 atoms): 936 s on 16 vCPUs (AMD EPYC).", "rev-vdW-DF2 relaxation in VASP, 7 runs (5 to 10 atoms): 103 to 392 s each on 8 vCPUs (AMD EPYC, Intel Xeon).", "rev-vdW-DF2 relaxation in VASP, 4 runs (10 atoms): 394 to 1,894 s each on 16 vCPUs (AMD EPYC, Intel Xeon).", "rev-vdW-DF2 single point and bands in VASP (10 atoms): 161 s on 16 vCPUs (AMD EPYC).", "rev-vdW-DF2 single point and bands with spin–orbit coupling in VASP (10 atoms): 754 s on 32 vCPUs (AMD EPYC).", "rev-vdW-DF2 single points in VASP (10 atoms): 844 s on 8 vCPUs (AMD EPYC).", "optB86b-vdW relaxation in VASP, 7 runs (5 to 10 atoms): 82 to 519 s each on 8 vCPUs (AMD EPYC, Intel Xeon).", "optB86b-vdW relaxation in VASP, 5 runs (10 atoms): 424 to 1,849 s each on 16 vCPUs (AMD EPYC, Intel Xeon).", "optB86b-vdW single point and bands in VASP (10 atoms): 196 s on 16 vCPUs (AMD EPYC).", "optB86b-vdW single points in VASP (10 atoms): 654 s on 8 vCPUs (AMD EPYC).", "LDA relaxation in VASP, 7 runs (5 to 10 atoms): 59 to 227 s each on 8 vCPUs (AMD EPYC, Intel Xeon).", "LDA relaxation in VASP, 3 runs (10 atoms): 371 to 653 s each on 16 vCPUs (AMD EPYC, Intel Xeon).", "LDA single point and bands in VASP (10 atoms): 75 s on 16 vCPUs (AMD EPYC).", "LDA single points in VASP (10 atoms): 501 s on 8 vCPUs (AMD EPYC).", "HSE06-D3(BJ) single point in VASP, 3 runs (10 atoms): 1,107 to 4,028 s each on 32 vCPUs (AMD EPYC).", "r²SCAN+rVV10 single points with spin in VASP (10 atoms): 650 s on 16 vCPUs (AMD EPYC).", "r²SCAN+rVV10 single points of the layers, together and alone, in VASP (10 atoms): 314 s on 16 vCPUs (AMD EPYC)."]}